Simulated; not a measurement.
{"formula": "Tl3CeU2Te6", "space_group": "C2/m", "property": "orbital make-up of the electronic states", "method": {"name": "r²SCAN+rVV10, with Löwdin's projections of the states", "program": "our DFT code", "known_error": "In our tests on 61 crystals, our DFT code and VASP agreed within 0.05 eV on a centre and 1 point on a share nine times in ten, but another choice of orbitals often changes a share by 10 to 60% of itself, and typically moves a centre by 0.1 eV, or by 0.3 for an early metal's d and 0.7 for a metal's p."}, "notes": ["Our DFT code projects the states on free atoms' orbitals, made orthogonal by Löwdin's method, and our own script averages over energy, so counts and shares are approximate.", "A shell's centre is the mean energy of the middle 80% of its filled states, over all its element's atoms, and its marks are the means around their 10% and 90% points. Its count includes its share of the bonds, so a formally empty shell has one too.", "Energies are from the valence-band top, and states are counted down to −12 eV, or −17 for Tl 6s, Tl 6p, Ce 5d, U 6d, Te 5s and Te 5p. A shell may have gaps between its marks, so its centre is a mean and needn't be a level. Weight in a distant band can pull a mark far out, and the centre too.", "In reality the 5f states of U are much changed by spin–orbit coupling and by correlation, which are left out, so their figures are only a rough guide.", "The shares of the highest filled and the lowest empty state are means over any states that are degenerate with them. Those within 0.3 eV can differ, since a flatter band nearby can outweigh that state.", "The rest of the states lies in shells that aren't named, such as most elements' outer s, or in no orbital, as between the atoms. Most metals' empty p shells aren't projected on, so their neighbours' counts and shares take in part of that weight.", "The d shells of Ce and U are wide enough to take in part of the neighbours' states, so their weight in the filled states can be too high.", "These states are calculated without spin–orbit coupling, which would split Ce 4f, Te 5p and Tl 6p.", "The remaining notes are on the crystal's structure and ground state.", "r²SCAN leaves the 4f electron of trivalent Ce at the Fermi level, which can make an insulator a metal. A partly filled 4f shell has several states in r²SCAN, and a calculation can end in one that is up to 0.1 eV per atom above the lowest.", "A partly filled 5f shell has several states in r²SCAN, and a calculation can end in one that is up to 0.1 eV per atom above the lowest, with another gap and another ranking of the magnetic orders.", "The ground state's moments on uranium are the spins alone, without the orbital moments that spin–orbit coupling brings. The real moments on uranium, and their order, may be quite different, or they may vanish.", "Beside the open 4f shell of trivalent Ce, Eu or Yb, the gap in r²SCAN+rVV10 usually opens at the 4f levels, and was 4 to 8 times too narrow in our tests on five oxides.", "With spin–orbit coupling a gap in r²SCAN+rVV10 is usually too narrow, so it needn't be nearer the real one than the gap without.", "r²SCAN+rVV10 can choose the wrong magnetic order, or give one to a crystal that really has none."], "caution": "The crystal's structure or ground state is in some doubt; see the notes after the results.", "values": {"filled_shells": {"Tl 6s": {"electrons_per_atom": 1.9, "centre_eV": -5.43, "lower_mark_eV": -6.4, "upper_mark_eV": -1.8}, "Tl 6p": {"electrons_per_atom": 1.0, "centre_eV": null, "lower_mark_eV": null, "upper_mark_eV": -2.2}, "Ce 5d": {"electrons_per_atom": 1.8, "centre_eV": null, "lower_mark_eV": null, "upper_mark_eV": -1.4}, "Ce 4f": {"electrons_per_atom": 1.2, "centre_eV": -0.47, "lower_mark_eV": -1.8, "upper_mark_eV": -0.3}, "U 6d": {"electrons_per_atom": 2.1, "centre_eV": null, "lower_mark_eV": null, "upper_mark_eV": -1.8}, "U 5f": {"electrons_per_atom": 3.2, "centre_eV": -0.33, "lower_mark_eV": -1.7, "upper_mark_eV": -0.1}, "Te 5s": {"electrons_per_atom": 1.7, "centre_eV": -11.18, "lower_mark_eV": -11.9, "upper_mark_eV": -10.0}, "Te 5p": {"electrons_per_atom": 4.4, "centre_eV": -2.71, "lower_mark_eV": -4.4, "upper_mark_eV": -1.7}}, "shares_within_0.3_eV_of_the_valence_band_top_percent": {"U 5f": 87, "Te 5p": 5, "Ce 4f": 2, "Ce 5d": 2, "U 6d": 2, "Tl 6p": 1, "the rest": 1}, "shares_within_0.3_eV_of_the_conduction_band_bottom_percent": {"Ce 4f": 69, "U 6d": 14, "Ce 5d": 6, "Te 5p": 4, "U 5f": 3, "Tl 6p": 2, "the rest": 3}, "shares_of_the_highest_filled_state_percent": {"U 5f": 81, "Te 5p": 13, "Ce 4f": 3, "U 6d": 1, "Tl 6p": 1, "the rest": 1}, "shares_of_the_lowest_empty_state_percent": {"Ce 4f": 76, "U 6d": 11, "U 5f": 3, "Tl 6p": 3, "Ce 5d": 2, "Te 5p": 2, "the rest": 3}}, "structure": {"cell": {"a": 7.864, "b": 13.623, "c": 8.504, "beta": 107.96}, "sites": [["Tl", "2a", 0, 0, 0], ["Tl", "4g", 0, 0.3339, 0], ["Ce", "2d", 0, 0.5, 0.5], ["U", "4h", 0, 0.167, 0.5], ["Te", "4i", 0.2374, 0, 0.7215], ["Te", "8j", 0.2424, 0.3319, 0.7228]], "relaxed_in": "r²SCAN+rVV10", "starting_structure": "a calculated one from the Alexandria database"}, "ground_state": {"method": "r²SCAN+rVV10", "program": "our DFT code", "energy_above_hull_meV_per_atom": 1, "magnetic_order": "antiferromagnetic"}, "notes_on_the_results": {"notes": ["Part of Tl 6p lies far down, among the s bands, which pull its lower mark down to −11.2 eV, and can pull its centre too, which comes out at −4.40 eV, so neither is given as a value.", "Part of Ce 5d lies far down, among the s bands, which pull its lower mark down to −9.5 eV, and can pull its centre too, which comes out at −3.22 eV, so neither is given as a value.", "Part of U 6d lies far down, among the s bands, which pull its lower mark down to −10.7 eV, and can pull its centre too, which comes out at −3.66 eV, so neither is given as a value.", "The remaining notes are on the crystal's structure and ground state.", "The ground state's band edges weren't searched for again with spin–orbit coupling, so its gap with that may be too wide."]}, "run_times": {"this_property": ["Our DFT code, r²SCAN+rVV10 single point with density of states, with its SCF unconverged (24 atoms, 48 k-points, 245-point k-mesh for the density of states, spin-polarised): 6.8 min on 16 vCPUs (AMD EPYC).", "Our DFT code, r²SCAN+rVV10 single point with density of states (24 atoms, 48 k-points, 245-point k-mesh for the density of states, spin-polarised): 53 min on 32 vCPUs (Intel Xeon).", "Together these used 30 vCPU-hours."]}}